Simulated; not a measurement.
{"property": "hyperfine couplings of a paramagnetic defect, as ESR and ENDOR would see them", "host": "wurtzite AlN", "formula": "AlN", "defect": "Be on a site of Al next to an interstitial H", "symbol": "Be_Al–H_i", "charge": -1, "spin_S": "1/2", "method": "Every coupling is calculated by DFT, and not measured, in the plane-wave PAW program VASP 6.6.1 (a patched build), with the tensors as in Szász, Hornos, Marsman and Gali (Phys. Rev. B 88, 075202). Each is under its method's name: the screened hybrid HSE06; DD-PBE0, an unscreened hybrid with a share of 1/ε∞ = 0.236 of exact exchange (with ε∞ from r²SCAN in our DFT code); the meta-GGA r²SCAN; or the GGA PBEsol. With less exact exchange a trapped carrier tends to spread further. The cell has 160 sites, on r²SCAN's lattice from our DFT code, with the Γ point alone, a cutoff of 400 eV and the PAW files Al_GW, Be_sv, H and N. The starting structure and the spin came from an earlier search over sites, shapes and spins, in r²SCAN and HSE06 in our DFT code. HSE06 relaxed it at that spin, aiming at forces under 0.05 eV/Å. Each method was then made self-consistent at that one structure and spin, from HSE06's orbitals. To show the one k-point's error, which is probably smaller in the hybrids, PBEsol was also run on a 2×2×2 Monkhorst–Pack mesh. The contact term includes VASP's perturbative term for the core's polarisation at N, which VASP finds with a GGA's potential in every method. It leaves out the frozen core's polarisation at Al. The calculation is scalar-relativistic, with no spin–orbit coupling, and so has no g shift and no orbital term. It has no vibrations either. Nuclear spins, moments and abundances are from EasySpin's table, after Stone (IAEA INDC(NDS)-0658 and 0650).", "lab_check": "For nuclei other than transition-metal guests' own, the method passed its check against 73 measured couplings of 45 centres: HSE06's median error in a coupling's size was 7%, with 65 within 30%. DD-PBE0's was 7%, r²SCAN's 10% and PBEsol's 19%. HSE06's median error in 16 measured quadrupole couplings' sizes was 8%, and 58 of 71 centres had the point group of their source's model. Signs weren't checked, and many of the measured values were read from abstracts or from others' tables. Another 8 measured centres have no finished calculation.", "known_error": "In tests in HSE06 on a few centres, the largest coupling of the atom with the most spin changed by up to 7% in a cell twice as large (5 centres, in SiC, AlN, Si₃N₄ and HfO₂), by up to 3% with a higher cutoff and finer grids (9 centres), and by under 1% when relaxed further (10). In the first two of those tests, weaker couplings changed by up to 11% and 6%. All of those were at the Γ point. For five more centres in smaller cells of InGaZnO₄, In₂O₃ and ZnO, three of them at a mean-value point, the higher cutoff and finer grids changed none by over 4%. In narrower gaps the spin reaches further, and the errors are larger: for Se⁺ in Si, in PBEsol, 512 sites on a mesh changed the nearest Si's coupling by about 20%, and a weaker one by over a factor of two. Each PAW file was tested on a few small radicals or free ions, against all-electron X2C in PySCF in the same functional, with the coupling's operator by our own code. Each isotope below has VASP's error in a for the worst test with s-like spin, and for the worst with pure p or d spin, whose a comes from polarisation alone, where there was such a test. Those errors are percentages of the all-electron HSE06 value, and a positive one lies on the side away from zero. With p or d spin, much of r²SCAN's and PBEsol's difference from HSE06 in a is this error in the core's treatment, so b and the atoms' spins compare the functionals more fairly. The field gradients weren't tested in that way. Quadrupole couplings of B, Zn, Ga, Ge and In may be somewhat off. Searching 61 defects again, with three times the random moves, found a lower state at 7 of their 183 stable charges (4%).", "definitions": "Couplings are for H = S·A·I, with the state's whole spin S, and include the sign of the isotope's magnetic moment. The isotropic part a is the contact term. The axial part b is half of the dipolar principal value of largest size, so an axial tensor has a + 2b along its axis and a − b across it. At g = 2, 28.0 MHz splits a line by 1 mT. Vzz is the electric field gradient's principal value of largest size, and η is |Vxx − Vyy|/|Vzz|. In the methods other than HSE06, b and Vzz are from the principal values whose axes lie nearest to HSE06's. An atom's spin is the net spin, in electrons, of all the space that is nearer to it than to any other atom, so a vacancy's is shared among its neighbours. The parts by angular momentum are those within its PAW sphere, which misses much of a diffuse orbital and can take in some of a neighbour's. Places are in Å from the defect's middle. They and the axes are in the Cartesian frame of the primitive cell below. A small v is a vacancy.", "notes": ["In the search this charge was never the lowest, at any Fermi level in the gap, so it would be seen only out of equilibrium, as after light or irradiation.", "The quadrupole coupling of Al may be somewhat too small, through its PAW file.", "The quadrupole coupling of Be may be somewhat too large, through its PAW file.", "In r²SCAN the a of Be is a little rough. "], "structure_in_HSE06": {"in_words": "One Be lies on a 4-fold site of Al, with 4 N at 1.81 to 1.86 Å. One H lies between the sites, with 3 Al at 1.94 to 2.05 Å and 3 N at 2.01 to 2.14 Å. Those two atoms are 2.37 Å apart.", "atoms_as_element_x_y_z_spin": ["Be 0.00 -0.87 0.81 0.00", "H 0.00 0.87 -0.81 0.53", "N 0.00 -0.85 2.61 0.00", "N 0.00 -2.59 0.19 0.00", "N -1.52 0.02 0.21 0.09", "N 1.52 0.02 0.21 0.09", "Al -1.51 0.04 -1.70 0.01", "Al 1.51 0.04 -1.70 0.01", "Al 0.00 2.70 -1.73 0.01", "N 0.00 2.76 0.19 0.05", "N 0.00 -0.88 -2.37 0.05", "Al -1.54 1.81 0.76 0.00", "Al 1.54 1.81 0.76 0.00", "N -1.57 1.84 -2.35 0.04", "N 1.57 1.84 -2.35 0.04"]}, "spin_on_all_atoms_by_element": {"HSE06": {"Al": 0.08, "Be": 0.0, "H": 0.53, "N": 0.39}, "DD-PBE0": {"Al": 0.09, "Be": 0.0, "H": 0.53, "N": 0.39}, "r²SCAN": {"Al": 0.09, "Be": 0.0, "H": 0.51, "N": 0.4}, "PBEsol": {"Al": 0.12, "Be": 0.0, "H": 0.47, "N": 0.41}, "PBEsol on the mesh": {"Al": 0.11, "Be": 0.0, "H": 0.47, "N": 0.41}}, "isotopes": {"¹H": {"I": "1/2", "γ/2π_MHz/T": 42.577, "natural_abundance_percent": 99.9885, "tests_on_radicals": {"with s-like spin": {"all_electron_a_in_HSE06_MHz": 1440, "VASP's_error_percent": {"HSE06": 0, "r²SCAN": 1, "PBEsol": 0}}}}, "⁹Be": {"I": "3/2", "γ/2π_MHz/T": -5.983, "Q_barn": 0.0529, "natural_abundance_percent": 100.0, "tests_on_radicals": {"with s-like spin": {"all_electron_a_in_HSE06_MHz": -180, "VASP's_error_percent": {"HSE06": 0, "r²SCAN": -8, "PBEsol": 1}}, "VASP's_error_in_b_in_HSE06_percent": -4}}, "²⁷Al": {"I": "5/2", "γ/2π_MHz/T": 11.103, "Q_barn": 0.1466, "natural_abundance_percent": 100.0, "tests_on_radicals": {"with s-like spin": {"all_electron_a_in_HSE06_MHz": 640, "VASP's_error_percent": {"HSE06": -1, "r²SCAN": -5, "PBEsol": 0}}, "with pure p spin": {"all_electron_a_in_HSE06_MHz": -118, "VASP's_error_percent": {"HSE06": 4, "r²SCAN": 11, "PBEsol": -4}}, "VASP's_error_in_b_in_HSE06_percent": 0}}, "¹⁴N": {"I": "1", "γ/2π_MHz/T": 3.078, "Q_barn": 0.02044, "natural_abundance_percent": 99.632, "tests_on_radicals": {"with s-like spin": {"all_electron_a_in_HSE06_MHz": 127, "VASP's_error_percent": {"HSE06": 2, "r²SCAN": 13, "PBEsol": 5}}, "with pure p spin": {"all_electron_a_in_HSE06_MHz": 26.2, "VASP's_error_percent": {"HSE06": 6, "r²SCAN": 67, "PBEsol": 22}}, "VASP's_error_in_b_in_HSE06_percent": 3}}}, "about_the_shells": "No symmetry was imposed on the runs. The approximate point group has those of the crystal's operations that keep the nearby atoms within 0.07 Å (0.2 Å in a flexible network, if its bonds match), and the main spins and their couplings within 15%, in HSE06 or on a mesh if one was run. Spins and tensors are averaged over it, since the supercell and its k-point often have less symmetry than the defect. Where they split like nuclei by more than that, the group found is too low. A shell is the nuclei of one element that lie about as far from the defect's middle and whose principal values match within about 5% of the largest, by symmetry or by chance. Its values are their mean, and its place, neighbours and axis are those of one of them. Only the defect's own atoms, those with the most spin and the most strongly coupled are given, and none that lies nearly as close to the defect's image in the next cell. The values are for one frozen structure, whose spin can be gathered on fewer atoms than ESR finds. A real centre that hops or tunnels between like distortions shows their average, and one on another of the host's sites may differ.", "approximate_point_group": "Cs", "shells": [{"nucleus": "¹H", "count": 1, "role": "the defect's own and the one with the most spin in HSE06", "place_Å": "0.00 0.87 -0.81", "neighbours": "3 Al at 1.94 to 2.05 Å and 3 N at 2.01 to 2.14 Å", "spin_on_each_atom": {"HSE06": 0.528, "DD-PBE0": 0.526, "r²SCAN": 0.512, "PBEsol": 0.475, "PBEsol on the mesh": 0.473}, "spin_in_its_sphere_in_HSE06": {"s": 0.289, "p": 0.003}, "isotropic_a_MHz": {"HSE06": 1105, "DD-PBE0": 1102, "r²SCAN": 1110, "PBEsol": 958, "PBEsol on the mesh": 956}, "axial_b_MHz": {"HSE06": 1.81, "DD-PBE0": 1.8, "r²SCAN": 1.98, "PBEsol": 1.4, "PBEsol on the mesh": 1.37}, "principal_values_in_HSE06_MHz": [1108, 1103, 1102]}, {"nucleus": "⁹Be", "count": 1, "role": "the defect's own", "place_Å": "0.00 -0.87 0.81", "from_the_nearest_atom_with_the_most_spin_Å": 2.37, "neighbours": "4 N at 1.81 to 1.86 Å", "spin_on_each_atom": {"HSE06": 0.001, "DD-PBE0": 0.001, "r²SCAN": 0.001, "PBEsol": 0.003, "PBEsol on the mesh": 0.003}, "spin_in_its_sphere_in_HSE06": {"s": 0.001, "p": 0.001}, "isotropic_a_MHz": {"HSE06": -1.02, "DD-PBE0": -1.03, "r²SCAN": -0.96, "PBEsol": -1.07, "PBEsol on the mesh": -1.38}, "axial_b_MHz": {"HSE06": -0.46, "DD-PBE0": -0.46, "r²SCAN": -0.45, "PBEsol": -0.43, "PBEsol on the mesh": -0.43}, "principal_values_in_HSE06_MHz": [-1.93, -0.8, -0.33], "axis_of_b_in_HSE06": "0.00 0.74 -0.67", "quadrupole_coupling_eQVzz/h_MHz": {"HSE06": -0.12, "DD-PBE0": -0.12, "r²SCAN": -0.12, "PBEsol": -0.12, "PBEsol on the mesh": -0.12}}, {"nucleus": "²⁷Al", "count": 2, "place_Å": "3.08 -0.85 0.75", "from_the_nearest_atom_with_the_most_spin_Å": 3.86, "neighbours": "4 N at 1.87 to 1.91 Å", "spin_on_each_atom": {"HSE06": 0.016, "DD-PBE0": 0.016, "r²SCAN": 0.018, "PBEsol": 0.018, "PBEsol on the mesh": 0.017}, "spin_in_its_sphere_in_HSE06": {"s": 0.005, "p": 0.008, "d": 0.002}, "isotropic_a_MHz": {"HSE06": 44.7, "DD-PBE0": 45.2, "r²SCAN": 48.5, "PBEsol": 50.4, "PBEsol on the mesh": 42.0}, "axial_b_MHz": {"HSE06": 3.64, "DD-PBE0": 3.66, "r²SCAN": 3.81, "PBEsol": 3.71, "PBEsol on the mesh": 3.82}, "principal_values_in_HSE06_MHz": [52.0, 41.1, 41.0], "axis_of_b_in_HSE06": "0.84 -0.50 0.21", "quadrupole_coupling_eQVzz/h_MHz": {"HSE06": -3.34, "DD-PBE0": -3.34, "r²SCAN": -3.2, "PBEsol": -3.13, "PBEsol on the mesh": -3.11}, "η_in_HSE06": 0.6}, {"nucleus": "¹⁴N", "count": 2, "place_Å": "-1.52 0.02 0.21", "from_the_nearest_atom_with_the_most_spin_Å": 2.01, "neighbours": "1 Be at 1.86 Å, 3 Al at 1.87 to 1.91 Å and 1 H at 2.01 Å", "spin_on_each_atom": {"HSE06": 0.086, "DD-PBE0": 0.086, "r²SCAN": 0.09, "PBEsol": 0.086, "PBEsol on the mesh": 0.087}, "spin_in_its_sphere_in_HSE06": {"s": 0.007, "p": 0.059}, "isotropic_a_MHz": {"HSE06": 19.4, "DD-PBE0": 19.2, "r²SCAN": 21.5, "PBEsol": 16.8, "PBEsol on the mesh": 15.5}, "core's_part_of_a_in_HSE06_MHz": -4.14, "axial_b_MHz": {"HSE06": 4.59, "DD-PBE0": 4.59, "r²SCAN": 4.87, "PBEsol": 4.41, "PBEsol on the mesh": 4.52}, "principal_values_in_HSE06_MHz": [28.5, 14.8, 14.8], "axis_of_b_in_HSE06": "0.68 0.42 -0.60", "quadrupole_coupling_eQVzz/h_MHz": {"HSE06": 0.34, "DD-PBE0": 0.34, "r²SCAN": 0.36, "PBEsol": 0.35, "PBEsol on the mesh": 0.34}, "η_in_HSE06": 0.35}, {"nucleus": "²⁷Al", "count": 1, "place_Å": "0.00 4.55 0.76", "from_the_nearest_atom_with_the_most_spin_Å": 4.0, "neighbours": "4 N at 1.87 to 1.90 Å", "spin_on_each_atom": {"HSE06": 0.01, "DD-PBE0": 0.01, "r²SCAN": 0.01, "PBEsol": 0.011, "PBEsol on the mesh": 0.01}, "spin_in_its_sphere_in_HSE06": {"s": 0.003, "p": 0.005, "d": 0.001}, "isotropic_a_MHz": {"HSE06": 23.7, "DD-PBE0": 24.0, "r²SCAN": 25.5, "PBEsol": 27.1, "PBEsol on the mesh": 25.2}, "axial_b_MHz": {"HSE06": 2.34, "DD-PBE0": 2.35, "r²SCAN": 2.39, "PBEsol": 2.42, "PBEsol on the mesh": 2.43}, "principal_values_in_HSE06_MHz": [28.4, 21.4, 21.3], "axis_of_b_in_HSE06": "0.00 0.97 0.24", "quadrupole_coupling_eQVzz/h_MHz": {"HSE06": 2.05, "DD-PBE0": 2.05, "r²SCAN": 2.03, "PBEsol": 1.99, "PBEsol on the mesh": 1.97}, "η_in_HSE06": 0.46}, {"nucleus": "²⁷Al", "count": 2, "place_Å": "1.51 0.04 -1.70", "from_the_nearest_atom_with_the_most_spin_Å": 1.94, "neighbours": "4 N at 1.90 to 1.92 Å and 1 H at 1.94 Å", "spin_on_each_atom": {"HSE06": 0.006, "DD-PBE0": 0.006, "r²SCAN": 0.005, "PBEsol": 0.01, "PBEsol on the mesh": 0.01}, "spin_in_its_sphere_in_HSE06": {"s": -0.002, "p": -0.002, "d": 0.008}, "isotropic_a_MHz": {"HSE06": -16.8, "DD-PBE0": -16.2, "r²SCAN": -13.8, "PBEsol": -3.5, "PBEsol on the mesh": -3.27}, "axial_b_MHz": {"HSE06": 1.83, "DD-PBE0": 1.83, "r²SCAN": 1.59, "PBEsol": 2.02, "PBEsol on the mesh": 2.0}, "principal_values_in_HSE06_MHz": [-18.7, -18.5, -13.1], "axis_of_b_in_HSE06": "0.84 -0.51 -0.20", "quadrupole_coupling_eQVzz/h_MHz": {"HSE06": 1.4, "DD-PBE0": 1.4, "r²SCAN": 1.31, "PBEsol": 1.28, "PBEsol on the mesh": 1.25}, "η_in_HSE06": 0.74}, {"nucleus": "¹⁴N", "count": 1, "place_Å": "0.00 2.76 0.19", "from_the_nearest_atom_with_the_most_spin_Å": 2.14, "neighbours": "4 Al at 1.87 to 1.92 Å and 1 H at 2.14 Å", "spin_on_each_atom": {"HSE06": 0.052, "DD-PBE0": 0.052, "r²SCAN": 0.053, "PBEsol": 0.053, "PBEsol on the mesh": 0.052}, "spin_in_its_sphere_in_HSE06": {"s": 0.004, "p": 0.036}, "isotropic_a_MHz": {"HSE06": 11.0, "DD-PBE0": 11.0, "r²SCAN": 12.4, "PBEsol": 9.68, "PBEsol on the mesh": 8.94}, "core's_part_of_a_in_HSE06_MHz": -2.57, "axial_b_MHz": {"HSE06": 2.95, "DD-PBE0": 2.95, "r²SCAN": 3.05, "PBEsol": 2.87, "PBEsol on the mesh": 2.84}, "principal_values_in_HSE06_MHz": [16.9, 8.09, 8.07], "axis_of_b_in_HSE06": "0.00 0.80 0.60", "quadrupole_coupling_eQVzz/h_MHz": {"HSE06": 0.14, "DD-PBE0": 0.14, "r²SCAN": 0.14, "PBEsol": 0.16, "PBEsol on the mesh": 0.12}, "η_in_HSE06": 0.16}, {"nucleus": "²⁷Al", "count": 1, "place_Å": "0.00 2.70 -1.73", "from_the_nearest_atom_with_the_most_spin_Å": 2.05, "neighbours": "4 N at 1.90 to 1.92 Å and 1 H at 2.05 Å", "spin_on_each_atom": {"HSE06": 0.006, "DD-PBE0": 0.006, "r²SCAN": 0.005, "PBEsol": 0.01, "PBEsol on the mesh": 0.01}, "spin_in_its_sphere_in_HSE06": {"s": -0.001, "p": -0.001, "d": 0.007}, "isotropic_a_MHz": {"HSE06": -13.0, "DD-PBE0": -12.5, "r²SCAN": -11.9, "PBEsol": -3.12, "PBEsol on the mesh": -0.86}, "axial_b_MHz": {"HSE06": 1.62, "DD-PBE0": 1.62, "r²SCAN": 1.46, "PBEsol": 1.82, "PBEsol on the mesh": 1.85}, "principal_values_in_HSE06_MHz": [-14.6, -14.6, -9.75], "axis_of_b_in_HSE06": "0.00 0.95 -0.33", "quadrupole_coupling_eQVzz/h_MHz": {"HSE06": -1.83, "DD-PBE0": -1.83, "r²SCAN": -1.82, "PBEsol": -1.73, "PBEsol on the mesh": -1.58}, "η_in_HSE06": 0.99}], "agreement_between_methods": {"about": "Each is against HSE06. The overlap is 1 − Σ|s − s′|/Σ(|s| + |s′|) over all atoms, and is 1 where their spins are the same. The counts and the mean are over the shells above that have a principal value of 5 MHz or more in HSE06, and the mean is of the changes' sizes, in the principal value whose axis lies nearest to that of HSE06's largest. DD-PBE0 has nearly HSE06's share of exact exchange in this host, so their agreement is little test.", "DD-PBE0": {"overlap_of_the_atoms'_spins": 1.0, "shells_with_the_same_sign_of_a": "7 of 7", "same_strongest_shell": true, "mean_change_in_the_largest_principal_value_percent": 1}, "r²SCAN": {"overlap_of_the_atoms'_spins": 0.98, "shells_with_the_same_sign_of_a": "7 of 7", "same_strongest_shell": true, "mean_change_in_the_largest_principal_value_percent": 8}, "PBEsol": {"overlap_of_the_atoms'_spins": 0.95, "shells_with_the_same_sign_of_a": "7 of 7", "same_strongest_shell": true, "mean_change_in_the_largest_principal_value_percent": 28}}, "host_crystal": {"space_group": "P6_3mc", "primitive_cell_Å": ["3.1071 0.0000 0.0000", "-1.5536 2.6908 0.0000", "0.0000 0.0000 4.9789"], "supercell_matrix": [[-4, 0, 0], [1, -2, 2], [2, 5, 0]], "nearest_image_Å": 12.4}, "run_times": ["a rough start in PBEsol or PBEsol+U, an HSE06 relaxation, and the couplings in HSE06 and then in the three other methods, and in PBEsol on a mesh, in VASP (161 atoms): 3,264 s on 16 vCPUs (Intel Xeon)."]}